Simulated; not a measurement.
{"pair": "Ca–Ta", "atomic_numbers": [20, 73], "series": ["Short-range repulsion between Ca and another atom", "Short-range repulsion between Ta and another atom"], "about": "The energy of two neutral atoms as they're pushed together, over that of the separate atoms in the same method. It sets how an ion scatters and slows in plasma etching, sputtering and implantation. Each value is that of the lowest electronic state found with the nuclei at rest. A real collision can be too fast to stay in that state, and can eject electrons, and in a solid the neighbours change the last few eV.", "method": "All-electron calculations in PySCF, spin-unrestricted, with scalar relativity (spin-free X2C), Gaussian nuclei, density fitting and no spin–orbit coupling. The basis is Dyall's uncontracted all-electron triple-zeta one, to which we added even-tempered diffuse functions, and d and f functions in its gaps. It has no counterpoise correction. Of the functionals, r²SCAN is the main one, and only ωB97M-V has a term for dispersion.", "search": "At each distance r²SCAN searched the spins and the numbers of filled σ, π, δ and φ orbitals, in the like double-zeta basis, with real orbitals and the symmetry C2v. It moved one electron at a time, tried the neighbouring distances' configurations and orbitals, and tried opposite spins on the two atoms. The other methods ranked up to twelve of its configurations within 2 eV of its lowest, in that basis. Its own lowest few and each of theirs were then run in the triple-zeta basis, where each method gives its lowest. They all start from r²SCAN's orbitals, so they can miss a state that it puts higher or lacks, as where Hartree–Fock would part the two spins further, or slide into another of the same symmetry. No solution's stability was tested, so one may be a saddle point, and too high. For each free atom, up to eight within 2 eV were run in every method. A d-block atom was also run from every high-spin filling of its s and d orbitals, and of their hybrids. Under about 100 eV, Hartree–Fock then made a like search of its own for the pair, and gives the lower of its two results. MP2 and CCSD(T) weren't run on that search's states.", "correlated_methods": "CCSD(T) is unrestricted MP2 in the triple-zeta basis, plus the difference between CCSD(T) and MP2 in the double-zeta one, without its highest empty orbitals. For the pair it's the lowest over the configurations that are lowest in r²SCAN, ωB97M-V or MP2. A run with an amplitude over 0.6 has broken down, and isn't counted, for the pair or for an atom. CCSD(T) also needs the same Hartree–Fock determinant in both bases. So under 100 eV it isn't given where a jump in the difference between their MP2 correlation energies suggests otherwise, as at about 0.2% of points. MP2 and CCSD(T) correlate the outer 37 of the 93 electrons, and are given only at distances where a gap still lies between those and the rest. In MP2 tests of four heavy pairs that freeze shallow shells, that raised the repulsion by up to 4% at 20 to 110 eV, and by up to 16% at a few eV.", "formulas": "ZBL, Kr–C and Molière aren't calculations of this pair. They're the general screened Coulomb formulas that simulators of sputtering and implantation use, with the last two on Firsov's screening length, as in SDTrimSP's manual (Mutzke et al., report IPP 2019-02).", "numerical_checks": "A sample of 89 pairs was searched again, about twice as widely. Atoms with open d shells are the hardest to search, and there is one such atom in 39 of those pairs, and two in 14. Of the sample's 1845 distances, the second search was over 0.05 eV lower at 5 (at worst by 0.08 eV, for Mg–La at 2.2 Å, or 4% of its energy of 2.11 eV), and the first at 4 (at worst by 0.12 eV, for Br–Zr at 2 Å, or 7.1% of its energy of -1.67 eV). At 24 test geometries of 12 pairs, a much finer grid, exact integrals on the same density, and dropping fewer nearly dependent functions each moved r²SCAN's repulsion by at most 0.004 eV, and at most 0.7%.", "lab_check": "This sort of pair hasn't been checked against measurements, which we have only for pairs of noble gases. Pairs of noble gases missed our check against 26 curves of 14 pairs, which were fitted to the scattering of fast beams between 1954 and 1974, and mostly come from one review (Leonas, Sov. Phys. Usp. 15, 266 (1973)). At the middles of those curves, from 0.4 to 78 eV, r²SCAN's closest approach is off by a mean 5.4% (the mark was 5%, the signed mean is +3.7% and the worst 13%), CCSD(T)'s by 5.4% and the ZBL formula's by 9.7%. In its changes between pairs, of a mean 0.61 Å, r²SCAN is off by 21% (the mark was a third), with the right sign in 219 of the 222 over 0.1 Å.", "doubts": ["All the methods lack spin–orbit coupling, which is strong in Ta. In rough tests of six pairs with W, Pt, Pb or Bi (smeared r²SCAN without spin, in the double-zeta basis), it raised the repulsion by 8 to 48% at 2 to 5 eV, and moved it by up to 5% near 35 eV, and by at most 0.6% over 200 eV. So the last few eV are probably too low, and the free atom's spin needn't be the real one's.", "Some of these results are doubtful; see the notes after them."], "free_atoms_in_r²SCAN": {"Ca": {"spin": 0, "highest_filled_level_eV": -3.83}, "Ta": {"spin": 3, "highest_filled_level_eV": -4.72}}, "energies_eV": [{"distance_Å": 0.3, "r²SCAN": 8334.2, "LDA": 8317.6, "PBE0": 8330.7, "ωB97M-V": 8335.3, "Hartree–Fock": 8337.2, "ZBL": 9088.7, "Kr–C": 8501.1, "Molière": 9021.3}, {"distance_Å": 0.35, "r²SCAN": 5558.3, "LDA": 5544.2, "PBE0": 5555.7, "ωB97M-V": 5559.8, "Hartree–Fock": 5562.1, "ZBL": 6099.3, "Kr–C": 5688.6, "Molière": 6314.7}, {"distance_Å": 0.4, "r²SCAN": 3814.8, "LDA": 3802.7, "PBE0": 3812.9, "ωB97M-V": 3816.3, "Hartree–Fock": 3818.7, "MP2": 3815.6, "CCSD(T)": 3816.9, "ZBL": 4235.8, "Kr–C": 3930.4, "Molière": 4558.3}, {"distance_Å": 0.45, "r²SCAN": 2664.8, "LDA": 2654.8, "PBE0": 2663.5, "ωB97M-V": 2666.2, "Hartree–Fock": 2668.1, "MP2": 2663.1, "CCSD(T)": 2665.0, "ZBL": 3023.4, "Kr–C": 2786.7, "Molière": 3363.4}, {"distance_Å": 0.5, "r²SCAN": 1905.4, "LDA": 1897.0, "PBE0": 1904.8, "ωB97M-V": 1907.0, "Hartree–Fock": 1909.2, "MP2": 1902.9, "CCSD(T)": 1905.3, "ZBL": 2206.9, "Kr–C": 2018.6, "Molière": 2522.0}, {"distance_Å": 0.6, "r²SCAN": 1046.3, "LDA": 1039.8, "PBE0": 1046.5, "ωB97M-V": 1048.2, "Hartree–Fock": 1052.2, "MP2": 1044.0, "CCSD(T)": 1046.9, "ZBL": 1238.8, "Kr–C": 1115.2, "Molière": 1467.2}, {"distance_Å": 0.7, "r²SCAN": 611.2, "LDA": 605.8, "PBE0": 611.8, "ωB97M-V": 613.3, "Hartree–Fock": 618.6, "MP2": 609.4, "CCSD(T)": 612.5, "ZBL": 732.9, "Kr–C": 649.6, "Molière": 880.9}, {"distance_Å": 0.8, "r²SCAN": 365.1, "LDA": 360.5, "PBE0": 366.0, "ωB97M-V": 367.3, "Hartree–Fock": 373.9, "MP2": 363.3, "CCSD(T)": 366.8, "ZBL": 450.8, "Kr–C": 393.3, "Molière": 540.5}, {"distance_Å": 0.9, "r²SCAN": 223.0, "LDA": 219.1, "PBE0": 224.1, "ωB97M-V": 225.7, "Hartree–Fock": 232.5, "MP2": 221.3, "CCSD(T)": 225.0, "ZBL": 285.8, "Kr–C": 245.0, "Molière": 337.0}, {"distance_Å": 1.0, "r²SCAN": 140.2, "LDA": 136.9, "PBE0": 141.4, "ωB97M-V": 142.8, "Hartree–Fock": 149.8, "MP2": 138.9, "CCSD(T)": 142.4, "ZBL": 185.9, "Kr–C": 156.0, "Molière": 212.8}, {"distance_Å": 1.1, "r²SCAN": 89.93, "LDA": 87.3, "PBE0": 91.04, "ωB97M-V": 92.34, "Hartree–Fock": 98.29, "MP2": 89.5, "CCSD(T)": 92.37, "ZBL": 123.5, "Kr–C": 100.9, "Molière": 135.7}, {"distance_Å": 1.2, "r²SCAN": 58.51, "LDA": 56.19, "PBE0": 59.51, "ωB97M-V": 60.77, "Hartree–Fock": 66.27, "MP2": 58.38, "CCSD(T)": 60.93, "ZBL": 83.71, "Kr–C": 66.07, "Molière": 87.3}, {"distance_Å": 1.3, "r²SCAN": 38.37, "LDA": 36.17, "PBE0": 39.22, "ωB97M-V": 40.28, "Hartree–Fock": 45.06, "MP2": 38.38, "CCSD(T)": 40.67, "ZBL": 57.73, "Kr–C": 43.69, "Molière": 56.54}, {"distance_Å": 1.4, "r²SCAN": 25.01, "LDA": 22.83, "PBE0": 25.59, "ωB97M-V": 26.62, "Hartree–Fock": 30.76, "MP2": 25.0, "CCSD(T)": 26.98, "ZBL": 40.46, "Kr–C": 29.11, "Molière": 36.84}, {"distance_Å": 1.5, "r²SCAN": 16.07, "LDA": 14.1, "PBE0": 16.6, "ωB97M-V": 17.59, "Hartree–Fock": 21.15, "MP2": 16.25, "CCSD(T)": 17.9, "ZBL": 28.77, "Kr–C": 19.52, "Molière": 24.13}, {"distance_Å": 1.6, "r²SCAN": 10.22, "LDA": 8.45, "PBE0": 10.74, "ωB97M-V": 11.67, "Hartree–Fock": 14.7, "MP2": 10.54, "CCSD(T)": 11.92, "ZBL": 20.74, "Kr–C": 13.16, "Molière": 15.87}, {"distance_Å": 1.8, "r²SCAN": 3.808, "LDA": 2.391, "PBE0": 4.367, "ωB97M-V": 5.12, "Hartree–Fock": 7.47, "MP2": 4.562, "CCSD(T)": 5.269, "ZBL": 11.16, "Kr–C": 6.057, "Molière": 6.945}, {"distance_Å": 2.0, "r²SCAN": 1.096, "LDA": 0.218, "PBE0": 1.707, "ωB97M-V": 2.587, "Hartree–Fock": 3.972, "MP2": 1.969, "CCSD(T)": 2.609, "ZBL": 6.249, "Kr–C": 2.825, "Molière": 3.077}, {"distance_Å": 2.2, "r²SCAN": -0.152, "LDA": -0.876, "PBE0": 0.417, "ωB97M-V": 1.295, "Hartree–Fock": 2.115, "MP2": 1.242, "CCSD(T)": 1.531, "ZBL": 3.608, "Kr–C": 1.331, "Molière": 1.377}, {"distance_Å": 2.4, "r²SCAN": -0.756, "LDA": -1.361, "PBE0": -0.23, "ωB97M-V": 0.507, "Hartree–Fock": 1.043, "MP2": 0.265, "CCSD(T)": 0.488, "ZBL": 2.133, "Kr–C": 0.633, "Molière": 0.622}], "closest_approach": {"about": "The turning point of a head-on collision with that energy in the centre-of-mass frame, by interpolating each method's energies.", "values": [{"energy_eV": 1, "distance_Å": {"r²SCAN": 2.011, "LDA": 1.909, "PBE0": 2.093, "ωB97M-V": 2.261, "MP2": 2.246, "CCSD(T)": 2.29, "ZBL": 2.701, "Kr–C": 2.277, "Molière": 2.28}, "formulas'_errors_in_%_of_r²SCAN's_distance": {"ZBL": 34.3, "Kr–C": 13.2, "Molière": 13.4}, "of_the_methods_but_Hartree–Fock": {"spread_in_%_of_r²SCAN's_distance": 19.0, "against_ZBL": "all stop the atoms closer together"}}, {"energy_eV": 3, "distance_Å": {"r²SCAN": 1.845, "LDA": 1.767, "PBE0": 1.884, "ωB97M-V": 1.956, "Hartree–Fock": 2.09, "MP2": 1.893, "CCSD(T)": 1.956, "ZBL": 2.269, "Kr–C": 1.984, "Molière": 2.006}, "formulas'_errors_in_%_of_r²SCAN's_distance": {"ZBL": 23.0, "Kr–C": 7.6, "Molière": 8.8}, "of_the_methods_but_Hartree–Fock": {"spread_in_%_of_r²SCAN's_distance": 10.2, "against_ZBL": "all stop the atoms closer together"}}, {"energy_eV": 10, "distance_Å": {"r²SCAN": 1.605, "LDA": 1.568, "PBE0": 1.616, "ωB97M-V": 1.637, "Hartree–Fock": 1.712, "MP2": 1.612, "CCSD(T)": 1.642, "ZBL": 1.837, "Kr–C": 1.67, "Molière": 1.711}, "formulas'_errors_in_%_of_r²SCAN's_distance": {"ZBL": 14.5, "Kr–C": 4.1, "Molière": 6.6}, "of_the_methods_but_Hartree–Fock": {"spread_in_%_of_r²SCAN's_distance": 4.6, "against_ZBL": "all stop the atoms closer together"}}, {"energy_eV": 30, "distance_Å": {"r²SCAN": 1.358, "LDA": 1.341, "PBE0": 1.363, "ωB97M-V": 1.371, "Hartree–Fock": 1.407, "MP2": 1.358, "CCSD(T)": 1.374, "ZBL": 1.488, "Kr–C": 1.393, "Molière": 1.448}, "formulas'_errors_in_%_of_r²SCAN's_distance": {"ZBL": 9.6, "Kr–C": 2.6, "Molière": 6.7}, "of_the_methods_but_Hartree–Fock": {"spread_in_%_of_r²SCAN's_distance": 2.4, "against_ZBL": "all stop the atoms closer together"}}, {"energy_eV": 100, "distance_Å": {"r²SCAN": 1.076, "LDA": 1.069, "PBE0": 1.078, "ωB97M-V": 1.081, "Hartree–Fock": 1.096, "MP2": 1.074, "CCSD(T)": 1.081, "ZBL": 1.154, "Kr–C": 1.102, "Molière": 1.169}, "formulas'_errors_in_%_of_r²SCAN's_distance": {"ZBL": 7.2, "Kr–C": 2.4, "Molière": 8.7}, "of_the_methods_but_Hartree–Fock": {"spread_in_%_of_r²SCAN's_distance": 1.1, "against_ZBL": "all stop the atoms closer together"}}, {"energy_eV": 300, "distance_Å": {"r²SCAN": 0.839, "LDA": 0.836, "PBE0": 0.84, "ωB97M-V": 0.841, "Hartree–Fock": 0.846, "MP2": 0.838, "CCSD(T)": 0.84, "ZBL": 0.889, "Kr–C": 0.857, "Molière": 0.925}, "formulas'_errors_in_%_of_r²SCAN's_distance": {"ZBL": 5.9, "Kr–C": 2.1, "Molière": 10.2}, "of_the_methods_but_Hartree–Fock": {"spread_in_%_of_r²SCAN's_distance": 0.5, "against_ZBL": "all stop the atoms closer together"}}, {"energy_eV": 1000, "distance_Å": {"r²SCAN": 0.608, "LDA": 0.607, "PBE0": 0.608, "ωB97M-V": 0.608, "Hartree–Fock": 0.609, "MP2": 0.608, "CCSD(T)": 0.608, "ZBL": 0.64, "Kr–C": 0.62, "Molière": 0.675}, "formulas'_errors_in_%_of_r²SCAN's_distance": {"ZBL": 5.2, "Kr–C": 1.9, "Molière": 11.0}, "of_the_methods_but_Hartree–Fock": {"spread_in_%_of_r²SCAN's_distance": 0.2, "against_ZBL": "all stop the atoms closer together"}}, {"energy_eV": 3000, "distance_Å": {"r²SCAN": 0.4331, "LDA": 0.4326, "PBE0": 0.4331, "ωB97M-V": 0.4332, "Hartree–Fock": 0.4333, "MP2": 0.433, "CCSD(T)": 0.4331, "ZBL": 0.4512, "Kr–C": 0.439, "Molière": 0.4696}, "formulas'_errors_in_%_of_r²SCAN's_distance": {"ZBL": 4.2, "Kr–C": 1.4, "Molière": 8.4}, "of_the_methods_but_Hartree–Fock": {"spread_in_%_of_r²SCAN's_distance": 0.1, "against_ZBL": "all stop the atoms closer together"}}]}, "momentum_transfer_cross_section": {"about": "The classical scattering integral of 1 − cos θ over the impact area, at that energy in the centre-of-mass frame, by our own quadrature. A calculated curve counts only where it's positive, so the pair's attraction is left out. The nuclear stopping is the energy that the moving atom loses to one at rest, integrated over the impact area, and so is that area times half its loss in a head-on collision. It's for the elements' mean masses, and leaves out electronic stopping.", "values": [{"energy_eV": 100, "area_Å²": {"r²SCAN": 4.23, "LDA": 4.17, "PBE0": 4.24, "MP2": 4.2, "CCSD(T)": 4.27, "ZBL": 4.87, "Kr–C": 4.41, "Molière": 4.89}, "formulas'_errors_in_%_of_r²SCAN's_area": {"ZBL": 15.3, "Kr–C": 4.3, "Molière": 15.7}, "nuclear_stopping": {"Ca on Ta": {"energy_in_the_laboratory_eV": 122, "eV_Å²": {"r²SCAN": 153.0, "ZBL": 177.0}}, "Ta on Ca": {"energy_in_the_laboratory_eV": 551, "eV_Å²": {"r²SCAN": 692.0, "ZBL": 798.0}}}}, {"energy_eV": 300, "area_Å²": {"r²SCAN": 2.63, "LDA": 2.61, "PBE0": 2.63, "MP2": 2.61, "CCSD(T)": 2.64, "ZBL": 2.96, "Kr–C": 2.74, "Molière": 3.16}, "formulas'_errors_in_%_of_r²SCAN's_area": {"ZBL": 12.8, "Kr–C": 4.4, "Molière": 20.2}, "nuclear_stopping": {"Ca on Ta": {"energy_in_the_laboratory_eV": 366, "eV_Å²": {"r²SCAN": 286.0, "ZBL": 322.0}}, "Ta on Ca": {"energy_in_the_laboratory_eV": 1654, "eV_Å²": {"r²SCAN": 1290.0, "ZBL": 1460.0}}}}, {"energy_eV": 1000, "area_Å²": {"r²SCAN": 1.44, "LDA": 1.43, "PBE0": 1.44, "MP2": 1.44, "CCSD(T)": 1.44, "ZBL": 1.59, "Kr–C": 1.49, "Molière": 1.77}, "formulas'_errors_in_%_of_r²SCAN's_area": {"ZBL": 10.6, "Kr–C": 3.5, "Molière": 22.7}, "nuclear_stopping": {"Ca on Ta": {"energy_in_the_laboratory_eV": 1221, "eV_Å²": {"r²SCAN": 522.0, "ZBL": 578.0}}, "Ta on Ca": {"energy_in_the_laboratory_eV": 5515, "eV_Å²": {"r²SCAN": 2360.0, "ZBL": 2610.0}}}}, {"energy_eV": 3000, "area_Å²": {"r²SCAN": 0.754, "LDA": 0.752, "PBE0": 0.754, "MP2": 0.753, "CCSD(T)": 0.754, "ZBL": 0.827, "Kr–C": 0.78, "Molière": 0.915}, "formulas'_errors_in_%_of_r²SCAN's_area": {"ZBL": 9.7, "Kr–C": 3.5, "Molière": 21.3}, "nuclear_stopping": {"Ca on Ta": {"energy_in_the_laboratory_eV": 3664, "eV_Å²": {"r²SCAN": 820.0, "ZBL": 900.0}}, "Ta on Ca": {"energy_in_the_laboratory_eV": 16545, "eV_Å²": {"r²SCAN": 3700.0, "ZBL": 4060.0}}}}]}, "electronic_states": {"about": "In r²SCAN. The screening is the energy as a share of the bare nuclei's repulsion. The spin is the excess of electrons with one spin over those with the other, or 2S. Where S² is well over S(S + 1), the determinant mixes several spin states, and its spin needn't be the true ground state's. Other methods' spins are given where their lowest configuration's differs. A dipole is positive if the second atom's end is. The next configuration's energy is over the lowest's, and is given only where one that was run lies within 1 eV. It has to differ in its numbers of σ, π, δ or φ electrons, or of doubly filled orbitals.", "values": [{"distance_Å": 0.3, "screening": 0.119, "electrons": "33 σ, 40 π, 16 δ, 4 φ", "spin": 1, "S²": 0.76, "highest_filled_level_eV": -5.81, "dipole_D": 0.07, "next_configuration_eV": 0.94, "starts_tried": 7}, {"distance_Å": 0.35, "screening": 0.0925, "electrons": "34 σ, 39 π, 16 δ, 4 φ", "spin": 1, "S²": 0.79, "highest_filled_level_eV": -5.6, "dipole_D": -1.85, "next_configuration_eV": 0.48, "starts_tried": 12}, {"distance_Å": 0.4, "screening": 0.0726, "electrons": "34 σ, 39 π, 16 δ, 4 φ", "spin": 1, "S²": 0.77, "highest_filled_level_eV": -5.21, "dipole_D": -0.95, "starts_tried": 11}, {"distance_Å": 0.45, "screening": 0.057, "electrons": "34 σ, 39 π, 16 δ, 4 φ", "spin": 1, "S²": 0.77, "highest_filled_level_eV": -5.17, "dipole_D": -1.14, "starts_tried": 10}, {"distance_Å": 0.5, "screening": 0.0453, "electrons": "34 σ, 39 π, 16 δ, 4 φ", "spin": 1, "S²": 0.76, "highest_filled_level_eV": -5.23, "dipole_D": -1.33, "starts_tried": 10}, {"distance_Å": 0.6, "screening": 0.0299, "electrons": "34 σ, 39 π, 16 δ, 4 φ", "spin": 1, "S²": 0.76, "highest_filled_level_eV": -5.46, "dipole_D": -1.23, "next_configuration_eV": 0.5, "starts_tried": 11}, {"distance_Å": 0.7, "screening": 0.0204, "electrons": "34 σ, 39 π, 16 δ, 4 φ", "spin": 1, "S²": 0.75, "highest_filled_level_eV": -5.36, "dipole_D": -0.52, "next_configuration_eV": 0.29, "starts_tried": 11}, {"distance_Å": 0.8, "screening": 0.0139, "electrons": "34 σ, 39 π, 16 δ, 4 φ", "spin": 1, "S²": 0.75, "highest_filled_level_eV": -4.73, "dipole_D": 0.51, "next_configuration_eV": 0.69, "starts_tried": 14}, {"distance_Å": 0.9, "screening": 0.00954, "electrons": "35 σ, 38 π, 16 δ, 4 φ", "spin": 3, "S²": 3.76, "highest_filled_level_eV": -5.18, "dipole_D": -0.44, "starts_tried": 17}, {"distance_Å": 1.0, "screening": 0.00667, "electrons": "36 σ, 37 π, 16 δ, 4 φ", "spin": 1, "S²": 0.76, "highest_filled_level_eV": -4.37, "dipole_D": -0.19, "spin_in_other_methods": {"Hartree–Fock": 3}, "next_configuration_eV": 0.59, "starts_tried": 16}, {"distance_Å": 1.1, "screening": 0.00471, "electrons": "36 σ, 38 π, 15 δ, 4 φ", "spin": 3, "S²": 3.76, "highest_filled_level_eV": -4.49, "dipole_D": 0.14, "next_configuration_eV": 0.5, "starts_tried": 17}, {"distance_Å": 1.2, "screening": 0.00334, "electrons": "36 σ, 38 π, 15 δ, 4 φ", "spin": 3, "S²": 3.76, "highest_filled_level_eV": -3.53, "dipole_D": 0.05, "next_configuration_eV": 0.73, "starts_tried": 16}, {"distance_Å": 1.3, "screening": 0.00237, "electrons": "36 σ, 38 π, 15 δ, 4 φ", "spin": 3, "S²": 3.76, "highest_filled_level_eV": -2.88, "dipole_D": -0.25, "spin_in_other_methods": {"Hartree–Fock": 5}, "next_configuration_eV": 0.2, "starts_tried": 22}, {"distance_Å": 1.4, "screening": 0.00167, "electrons": "36 σ, 39 π, 14 δ, 4 φ", "spin": 3, "S²": 3.77, "highest_filled_level_eV": -2.8, "dipole_D": -0.99, "spin_in_other_methods": {"Hartree–Fock": 5}, "next_configuration_eV": 0.19, "starts_tried": 19}, {"distance_Å": 1.5, "screening": 0.00115, "electrons": "36 σ, 39 π, 14 δ, 4 φ", "spin": 3, "S²": 3.78, "highest_filled_level_eV": -2.69, "dipole_D": -1.54, "spin_in_other_methods": {"Hartree–Fock": 5}, "next_configuration_eV": 0.26, "starts_tried": 19}, {"distance_Å": 1.6, "screening": 0.000778, "electrons": "36 σ, 39 π, 14 δ, 4 φ", "spin": 3, "S²": 3.79, "highest_filled_level_eV": -2.67, "dipole_D": -2.12, "spin_in_other_methods": {"LDA": 1, "Hartree–Fock": 5, "MP2": 1, "CCSD(T)": 1}, "next_configuration_eV": 0.06, "starts_tried": 21}, {"distance_Å": 1.8, "screening": 0.000326, "electrons": "37 σ, 38 π, 14 δ, 4 φ", "spin": 5, "S²": 8.8, "highest_filled_level_eV": -3.33, "dipole_D": -5.05, "spin_in_other_methods": {"LDA": 1, "PBE0": 1, "ωB97M-V": 1, "MP2": 1, "CCSD(T)": 1}, "next_configuration_eV": 0.06, "starts_tried": 24}, {"distance_Å": 2.0, "screening": 0.000104, "electrons": "37 σ, 38 π, 14 δ, 4 φ", "spin": 5, "S²": 8.87, "highest_filled_level_eV": -3.29, "dipole_D": -4.39, "spin_in_other_methods": {"MP2": 1, "CCSD(T)": 1}, "next_configuration_eV": 0.25, "starts_tried": 20}, {"distance_Å": 2.2, "screening": -1.59e-05, "electrons": "37 σ, 38 π, 14 δ, 4 φ", "spin": 5, "S²": 9.02, "highest_filled_level_eV": -3.16, "dipole_D": -2.96, "next_configuration_eV": 0.31, "starts_tried": 22}, {"distance_Å": 2.4, "screening": -8.63e-05, "electrons": "37 σ, 38 π, 14 δ, 4 φ", "spin": 5, "S²": 9.13, "highest_filled_level_eV": -2.96, "dipole_D": -2.0, "next_configuration_eV": 0.23, "starts_tried": 20}]}, "convergence_with_the_basis": [{"distance_Å": 0.45, "r²SCAN_eV": {"double_zeta": 2692.6, "triple_zeta": 2664.8, "quadruple_zeta": 2661.6}, "triple_over_quadruple_in_%": 0.1}, {"distance_Å": 0.8, "r²SCAN_eV": {"double_zeta": 375.8, "triple_zeta": 365.1, "quadruple_zeta": 363.8}, "triple_over_quadruple_in_%": 0.4}, {"distance_Å": 1.4, "r²SCAN_eV": {"double_zeta": 25.97, "triple_zeta": 25.01, "quadruple_zeta": 24.73}, "triple_over_quadruple_in_%": 1.1}, {"distance_Å": 1.8, "r²SCAN_eV": {"double_zeta": 4.162, "triple_zeta": 3.808, "quadruple_zeta": 3.758}, "triple_over_quadruple_in_%": 1.3}], "against_VASP": {"about": "How close VASP's PAW files can come. These are other runs than those above: r²SCAN without spin and with Fermi smearing of 0.3 eV, for the pair and its atoms, so that both codes treat spin and occupations alike. The values are free energies. VASP had its PBE-made files, a cubic box of 11 Å and the stated cutoff. Its error is against PySCF with all electrons, and includes those of its frozen cores, its overlapping spheres, its cutoff and its box, and that of PySCF's basis. The box's reached 3.5% in tests with Cs, at 3 eV. VASP's error is given as a percentage only where the all-electron repulsion is over 3 eV. A null is a run that didn't converge or finish, as VASP's may not where its spheres overlap far.", "values": [{"distance_Å": 1.0, "all_electrons_eV": 139.1, "VASP_eV": {"Ca_pv and Ta at 400 eV": 58.28, "Ca_sv and Ta_pv at 400 eV": 141.7, "Ca_sv_GW and Ta_sv_GW at 900 eV": 151.5}, "error_in_%": {"Ca_pv and Ta at 400 eV": -58.1, "Ca_sv and Ta_pv at 400 eV": 1.9, "Ca_sv_GW and Ta_sv_GW at 900 eV": 9.0}}, {"distance_Å": 1.1, "all_electrons_eV": 89.06, "VASP_eV": {"Ca_pv and Ta at 400 eV": 38.75, "Ca_sv and Ta_pv at 400 eV": 101.2, "Ca_sv_GW and Ta_sv_GW at 900 eV": 99.35}, "error_in_%": {"Ca_pv and Ta at 400 eV": -56.5, "Ca_sv and Ta_pv at 400 eV": 13.7, "Ca_sv_GW and Ta_sv_GW at 900 eV": 11.6}}, {"distance_Å": 1.2, "all_electrons_eV": 57.86, "VASP_eV": {"Ca_pv and Ta at 400 eV": 26.27, "Ca_sv and Ta_pv at 400 eV": 71.45, "Ca_sv_GW and Ta_sv_GW at 900 eV": 64.35}, "error_in_%": {"Ca_pv and Ta at 400 eV": -54.6, "Ca_sv and Ta_pv at 400 eV": 23.5, "Ca_sv_GW and Ta_sv_GW at 900 eV": 11.2}}, {"distance_Å": 1.3, "all_electrons_eV": 37.58, "VASP_eV": {"Ca_pv and Ta at 400 eV": 17.52, "Ca_sv and Ta_pv at 400 eV": 47.55, "Ca_sv_GW and Ta_sv_GW at 900 eV": 41.01}, "error_in_%": {"Ca_pv and Ta at 400 eV": -53.4, "Ca_sv and Ta_pv at 400 eV": 26.5, "Ca_sv_GW and Ta_sv_GW at 900 eV": 9.1}}, {"distance_Å": 1.4, "all_electrons_eV": 24.11, "VASP_eV": {"Ca_pv and Ta at 400 eV": 11.17, "Ca_sv and Ta_pv at 400 eV": 29.84, "Ca_sv_GW and Ta_sv_GW at 900 eV": 25.71}, "error_in_%": {"Ca_pv and Ta at 400 eV": -53.7, "Ca_sv and Ta_pv at 400 eV": 23.7, "Ca_sv_GW and Ta_sv_GW at 900 eV": 6.6}}, {"distance_Å": 1.5, "all_electrons_eV": 15.12, "VASP_eV": {"Ca_pv and Ta at 400 eV": 6.839, "Ca_sv and Ta_pv at 400 eV": 17.87, "Ca_sv_GW and Ta_sv_GW at 900 eV": 15.82}, "error_in_%": {"Ca_pv and Ta at 400 eV": -54.8, "Ca_sv and Ta_pv at 400 eV": 18.2, "Ca_sv_GW and Ta_sv_GW at 900 eV": 4.7}}, {"distance_Å": 1.6, "all_electrons_eV": 9.149, "VASP_eV": {"Ca_pv and Ta at 400 eV": 4.004, "Ca_sv and Ta_pv at 400 eV": 10.31, "Ca_sv_GW and Ta_sv_GW at 900 eV": 9.473}, "error_in_%": {"Ca_pv and Ta at 400 eV": -56.2, "Ca_sv and Ta_pv at 400 eV": 12.7, "Ca_sv_GW and Ta_sv_GW at 900 eV": 3.5}}, {"distance_Å": 1.8, "all_electrons_eV": 2.763, "VASP_eV": {"Ca_pv and Ta at 400 eV": 1.091, "Ca_sv and Ta_pv at 400 eV": 3.055, "Ca_sv_GW and Ta_sv_GW at 900 eV": 2.841}}, {"distance_Å": 2.0, "all_electrons_eV": 0.244, "VASP_eV": {"Ca_pv and Ta at 400 eV": -0.104, "Ca_sv and Ta_pv at 400 eV": 0.421, "Ca_sv_GW and Ta_sv_GW at 900 eV": 0.247}}, {"distance_Å": 2.2, "all_electrons_eV": -0.759, "VASP_eV": {"Ca_pv and Ta at 400 eV": -0.729, "Ca_sv and Ta_pv at 400 eV": -0.662, "Ca_sv_GW and Ta_sv_GW at 900 eV": -0.771}}]}, "notes_on_the_results": {"doubts": ["At 2.2 Å a coupled-cluster amplitude is over 0.25, so one determinant describes the pair poorly, and MP2 and CCSD(T) are less sure there."]}, "run_times": ["a free atom's levels in PySCF, in r²SCAN and then Hartree–Fock, to choose its frozen core, 2 runs (1 atoms): 3 to 37 s each on 16 vCPUs (AMD EPYC).", "all-electron runs of a free atom in PySCF: a search of its configurations in r²SCAN, and then LDA, PBE0, ωB97M-V, Hartree–Fock, MP2 and CCSD(T), 2 runs (1 atoms): 25 to 904 s each on 16 vCPUs (AMD EPYC).", "all-electron runs of the pair at each distance in PySCF: a search of its configurations in r²SCAN, and then LDA, PBE0, ωB97M-V, Hartree–Fock, MP2 and CCSD(T) (2 atoms): 6,760 s on 32 vCPUs (AMD EPYC).", "a search of the pair's configurations, in all-electron Hartree–Fock in PySCF (2 atoms): 4,825 s on 16 vCPUs (AMD EPYC).", "all-electron runs of a free atom in PySCF, from each high-spin filling of its s and d orbitals: r²SCAN, LDA, PBE0, ωB97M-V, Hartree–Fock, MP2 and CCSD(T) (1 atoms): 294 s on 16 vCPUs (AMD EPYC).", "all-electron r²SCAN single points without spin in PySCF, of the pair and its atoms (2 atoms): 198 s on 16 vCPUs (AMD EPYC)."]}